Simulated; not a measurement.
{"formula": "Pt2InSn", "space_group": "P-6m2", "property": "Bader charges", "method": {"name": "r²SCAN, with Bader's analysis of the density", "program": "our DFT code", "known_error": "In our tests on over 100 crystals, our DFT code's and VASP's mean charges of an element differed by 0.01 e in the median, and by about 0.3 e at most, in perchlorates, where our DFT code's match a calculation with all the electrons."}, "notes": ["A Bader charge is not an oxidation state: in a salt it's usually smaller, and in an alloy it also counts how the atoms share the space.", "Our own script averages the atoms' charges, and gives any maximum of the density on a bond between two like atoms of a non-metal or metalloid to those atoms.", "Electrons between the atoms, as in an electride, count as an atom's unless the density has a maximum there.", "The values leave out spin–orbit coupling."], "structure": {"cell": {"a": 4.12, "c": 5.519}, "sites": [["Pt", "2g", 0, 0, 0.251], ["In", "1c", "1/3", "2/3", 0], ["Sn", "1f", "2/3", "1/3", 0.5]], "relaxed_in": "r²SCAN", "starting_structure": "a calculated one from the Open Quantum Materials Database"}, "values": {"mean_charges_e": {"Pt": -0.91, "In": 0.88, "Sn": 0.93}, "mean_basin_volumes_Å3": {"Pt": 22.7, "In": 17.3, "Sn": 18.5}}, "ground_state": {"method": "r²SCAN", "program": "our DFT code", "energy_above_hull_meV_per_atom": 1, "magnetic_order": "none"}, "run_times": {"this_property": ["Our DFT code, r²SCAN single point with Bader charges (4 atoms, 3,072 k-points): 22 s on 4 vCPUs (AMD EPYC)."]}}